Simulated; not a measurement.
{"formula": "Ba4P2Se", "space_group": "I4_1/amd", "property": "effective masses", "method": {"name": "r²SCAN+rVV10 without spin–orbit coupling or phonons, as the bare bands' conductivity masses, averaged over each edge's carriers at 300 K", "program": "The DFT code and BoltzTraP2 26.3.1", "known_error": "In our tests against HSE06 with spin–orbit coupling, r²SCAN's mean masses were 8% off for the electrons of 12 semiconductors and 13% off for the holes of nine, which were mostly too light."}, "notes": ["A carrier's mass is the harmonic mean over directions.", "The distance to the next band is the least at one k-point, among the states within 0.1 eV of the edge."], "caution": "The crystal's structure or ground state is in some doubt; see the notes after the results.", "structure": {"origin_choice": 2, "cell": {"a": 10.159, "c": 10.471}, "sites": [["Ba", "16h", 0, 0.0616, 0.7106], ["P", "8c", 0, 0, 0], ["Se", "4b", 0, 0.25, 0.375]], "relaxed_in": "r²SCAN+rVV10", "starting_structure": "a calculated one from the Alexandria database"}, "values": {"electron_mass_mₑ": 0.43, "electron_masses_by_direction_mₑ": {"in the ab plane": 0.39, "along c": 0.52}, "electron_density_of_states_mass_mₑ": 0.39, "effective_density_of_conduction_states_at_300_K_per_cm3": 6.1e+18, "conduction_bottom_at": "Γ", "distance_to_the_next_conduction_band_eV": 0.23, "hole_mass_mₑ": 1.7, "hole_masses_by_direction_mₑ": {"in the ab plane": 1.4, "along c": 2.6}, "hole_density_of_states_mass_mₑ": 1.6, "effective_density_of_valence_states_at_300_K_per_cm3": 4.9e+19, "valence_top_at": "Γ", "distance_to_the_next_valence_band_eV": 0.27}, "ground_state": {"method": "r²SCAN+rVV10", "program": "dft", "energy_above_hull_meV_per_atom": 86, "magnetic_order": "none"}, "notes_on_the_results": {"notes": ["The remaining notes are on the crystal's structure and ground state.", "At its size, the gap in r²SCAN+rVV10 is typically 20 to 40% too narrow, by our tests, and can be under half the real one."]}, "run_times": {"this_property": ["r²SCAN+rVV10 single point with band energies, 6 runs (14 atoms, 3×3×3 k-mesh): from 7 s (bands at 17 k-points) to 37 s (bands at 320 k-points) on 16 vCPUs (AMD EPYC), summing to 1.9 min.", "BoltzTraP2, band interpolation and Boltzmann transport (14 atoms, 7 bands, 148 irreducible k-points): 6 s on 4 vCPUs (AMD EPYC).", "Together these used 30 vCPU-minutes."]}}